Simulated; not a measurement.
{"formula": "Co3B7O13Cl", "space_group": "R3c", "property": "surface energy and band edges", "of": {"face": "(1 1 -2 0)", "terminations": ["2 O, with B2O2 at 0.32 Å beneath it as cut", "4 O, with Co2B6O2Cl2 at 0.69 Å beneath it as cut"]}, "method": {"name": "r²SCAN+U (U = 2.3 eV on Co) on a slab", "program": "dft"}, "notes": ["The cut breaks 7.7 B–O (1.37 to 1.55 Å), 3.9 Co–O (2.06 to 2.08 Å) and 1.9 Co–Cl (2.52 Å) bonds per nm², for the two new faces together.", "The slab's two sides differ, so its energy and stress are their means, and any pair of numbers is in the order of the terminations.", "With a U, the d or f electrons at a face may have several states, and no other was sought.", "The slab is bare and stoichiometric. A learned potential (PET-OMat) chose its cut.", "The remaining notes are on the crystal's structure and ground state.", "In our tests on oxides, the gap in r²SCAN with a U missed measured ones by 0.5 eV on average, and was about as often too wide as too narrow.", "r²SCAN+U can choose the wrong magnetic order, or give one to a crystal that really has none."], "caution": "Some of these results are doubtful; see the notes after them.", "values": {"mean_surface_energy_J_per_m2": null, "ionisation_energy_eV": null, "electron_affinity_eV": null}, "structure": {"cell": {"a": 8.546, "c": 21.026}, "sites": [["Co", "18b", 0.0384, 0.5177, 0], ["B", "6a", 0, 0, 0.1085], ["B", "18b", 0.0037, 0.5017, 0.2564], ["B", "18b", 0.1019, 0.2043, 0.4783], ["O", "6a", 0, 0, 0.4956], ["O", "18b", 0.0002, 0.1601, 0.6115], ["O", "18b", 0.0229, 0.2212, 0.9191], ["O", "18b", 0.0259, 0.4377, 0.6949], ["O", "18b", 0.0709, 0.3759, 0.1372], ["Cl", "6a", 0, 0, 0.2736]], "relaxed_in": "r²SCAN+U (U = 2.3 eV on Co)", "starting_structure": "a calculated one from the Materials Project", "slab": {"atoms": 240, "thickness_A": 21.4, "surface_cell": {"a": 8.57, "b": 12.1, "gamma": 89.8}}}, "ground_state": {"method": "r²SCAN+U", "program": "dft", "energy_above_hull_meV_per_atom": 0, "magnetic_order": "antiferromagnetic"}, "notes_on_the_results": {"notes": ["As cut, the slab has an electric field inside, from a polar cut or from charge that passes between its sides, and it wasn't relaxed. Another termination of this face needn't have one. Such a field tilts a slab's levels, and makes its energy depend on its thickness. So its figures are unreliable, and none is given as a value."], "on_the_method": {"known_error": "None applies, since it gives no value."}}, "run_times": {"this_property": ["The learned potential PET-OMat, first guess at the structure, which DFT may not use (48 atoms): 14 s on 4 vCPUs (Intel Xeon).", "The learned potential PET-OMat, screening and relaxations of candidate slabs, 8 runs: from 10 s (at most 96 atoms) to 17 min (at most 200 atoms, 9 faces) on 16 vCPUs, summing to 38 min.", "r²SCAN+U single point, 21 runs (spin-polarised): from 60 s (48 atoms, 36 k-points) to 97 min (144 atoms, 49 k-points, cell with vacuum) on 16 vCPUs (Intel Xeon), summing to 8.1 h.", "r²SCAN+U single point, 5 runs (spin-polarised, cell with vacuum): from 53 min (240 atoms, 28 k-points) to 4.4 h (240 atoms, 35 k-points) on 32 vCPUs (Intel Xeon), summing to 9.2 h.", "r²SCAN+U relaxation in a fixed cell, 3 runs (spin-polarised): from 2.5 min (48 atoms, 36 k-points, 6 steps) to 41 min (240 atoms, 4 k-points, cell with vacuum, 14 steps) on 16 vCPUs (Intel Xeon), summing to 64 min.", "r²SCAN+U single point with band energies, 2 runs (spin-polarised): 39 s (48 atoms, 16 k-points, bands at 1 k-point) and 22 min (240 atoms, 6 k-points, bands at 17 k-points, cell with vacuum) on 16 vCPUs (Intel Xeon).", "HSE06 single point (48 atoms, 16 k-points, spin-polarised): 6.1 min on 16 vCPUs (Intel Xeon).", "HSE06 single point, with its SCF unconverged (144 atoms, 2 k-points, spin-polarised, cell with vacuum): 44 min on 32 vCPUs (Intel Xeon).", "HSE06 single point (144 atoms, 2 k-points, spin-polarised, cell with vacuum): 9.4 h on 32 vCPUs (Intel Xeon).", "Together these used 784 vCPU-hours.", "These runs were for 7 cuts of its faces together."]}}